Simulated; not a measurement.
{"formula": "ZrPd", "space_group": "Cmcm", "property": "relaxed structure and ground state", "method": {"name": "r²SCAN+rVV10", "program": "dft", "in_general": "The crystal is relaxed with density functional theory in a plane-wave PAW code, using r²SCAN+rVV10, with spin. That is r²SCAN, a meta-GGA functional, with the nonlocal rVV10 term for dispersion forces. DFT starts from a learned potential's guess (PET-MAD or PET-OMat) where that lies near the starting structure, and from the starting structure too where the guess goes far. A few collinear magnetic orders are tried wherever a moment survives, and the relaxation keeps the starting symmetry unless such an order lowers it. All this is at 0 K, for perfectly ordered crystals, without zero-point energy, spin–orbit coupling or a Hubbard U."}, "structure": {"cell": {"a": 3.348, "b": 10.379, "c": 4.332}, "sites": [["Zr", "4c", 0, 0.141, 0.25], ["Pd", "4c", 0, 0.4111, 0.25]], "relaxed_in": "r²SCAN+rVV10", "starting_structure": "a calculated one from the Materials Project", "before_relaxation": {"space_group": "Cmcm", "cell": {"a": 3.377, "b": 10.417, "c": 4.333}, "sites": [["Zr", "4c", 0, 0.1408, 0.25], ["Pd", "4c", 0, 0.4108, 0.25]]}}, "values": {"volume_Å3_per_atom": 18.82, "density_g_per_cm3": 8.72, "formation_energy_eV_per_atom": -0.673, "cohesive_energy_eV_per_atom": 5.89, "band_gap_eV": 0.0, "magnetic_order": "none"}, "notes_on_the_results": {"notes": ["Relaxed ZrPd: space group Cmcm, 4 atoms in the primitive cell, 18.82 Å³ per atom, 8.72 g/cm³", "Neighbours: Zr has 7 Pd (4 at 2.79, 1 at 2.80 and 2 at 2.92 Å) and 8 Zr (2 at 3.35, 4 at 3.55 and 2 at 3.64 Å). Pd has 7 Zr (4 at 2.79, 1 at 2.80 and 2 at 2.92 Å) and 2 Pd at 2.85 Å.", "Formation energy: −0.673 eV per atom, from ω-Zr (space group P6/mmm, lower in r²SCAN+rVV10 than its usual form) and fcc Pd (space group Fm-3m, ferromagnetic in r²SCAN+rVV10, unlike the real metal; the moments lower it by about 10 meV per atom).", "Magnetism: no moments. No lower state came from starting with parallel or opposed spins.", "Band gap (r²SCAN+rVV10): none, so it is a metal. The density of states at the Fermi level, averaged over about 0.1 eV, is 0.51 per eV per atom."]}, "run_times": {"this_calculation": ["r²SCAN+rVV10 single point, 9 runs: from 6 s (4 atoms, 432 k-points, light settings) to 15 s (4 atoms, 144 k-points, spin-polarised) on 4 vCPUs, summing to 93 s.", "r²SCAN+rVV10 single point, 2 runs (8 atoms, 240 k-points, spin-polarised, light settings): 6 to 11 s each on 16 vCPUs.", "r²SCAN+rVV10 relaxation (4 atoms, 480 k-points, 6 steps): 11 s on 4 vCPUs (AMD EPYC).", "r²SCAN+rVV10 relaxation (4 atoms, 3,000 k-points, 5 steps): 41 s on 16 vCPUs (AMD EPYC).", "r²SCAN+rVV10 single point with band energies (4 atoms, 576 k-points, bands at 490 k-points): 10 s on 16 vCPUs (AMD EPYC).", "Together these used 25 vCPU-minutes."]}}